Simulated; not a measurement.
{"formula": "ZnTe", "space_group": "F-43m", "property": "an insulator's quasiparticle gap, as photoemission measures it", "method": {"name": "a repeat of G₀W₀, starting from the crystal as relaxed in r²SCAN+rVV10", "program": "VASP 6.6.1", "settings": {"start": "r²SCAN"}, "as_run": ["G₀W₀ was repeated only on a coarser k-mesh and with the smaller bases, with no estimate of the repeat's own error. The corrections for finer meshes and for the largest basis are our DFT code's in both results, and are unchecked."], "by_quantity": ["band gap, least direct gap: G₀W₀ from r²SCAN"], "the_first_calculation_in_general": "One step of many-body perturbation theory corrects a starting functional's band edges for screened exchange and correlation. Excitons, phonons and spin–orbit coupling, which usually lower absorption edges, are left out. Started from r²SCAN it averaged 0.1 eV above 24 simple solids' measured gaps, and started from HSE06 0.3, scattering by 0.2. From r²SCAN, shallow filled d levels left gaps too narrow, by 1.4 eV in CuCl and 0.5 in ZnO, probably partly because our basis is incomplete. Our DFT code calculates the quasiparticle levels. Our own scripts extrapolate them in plane waves and k-points, interpolate the corrections onto the crystal's denser bands, and for heavy atoms may estimate spin–orbit coupling from its effect in r²SCAN."}, "notes": ["VASP repeated G₀W₀ from r²SCAN on the ground state's structure, with its own PAW files, on 64 k-points. VASP also repeated the runs that extrapolate the basis, up to a cutoff of 400 eV in the screening, on a coarse mesh. The corrections for finer meshes and higher cutoffs are our DFT code's."], "caution": "Some of these results are doubtful; see the notes after them.", "values": {"band_gap_by_G₀W₀_from_r²SCAN_in_eV": 2.62, "least_direct_gap_by_G₀W₀_from_r²SCAN_in_eV": 2.62, "excess_of_the_least_direct_gap_over_the_band_gap_by_G₀W₀_from_r²SCAN_in_eV": 0}, "structure": {"cell": {"a": 6.082}, "sites": [["Zn", "4a", 0, 0, 0], ["Te", "4c", 0.25, 0.25, 0.25]], "relaxed_in": "r²SCAN+rVV10", "starting_structure": "a measured one from the Crystallography Open Database"}, "notes_on_the_results": {"notes": ["Band gap by G₀W₀: 2.62 eV with VASP's runs in place of those of our DFT code, against 2.64 from our DFT code alone.", "G₀W₀ was repeated only on a coarser k-mesh and with the smaller bases, with no estimate of the repeat's own error. The corrections for finer meshes and for the largest basis are our DFT code's in both results, and are unchecked."]}, "run_times": {"this_calculation": ["VASP, G₀W₀@r²SCAN quasiparticle energies with their ground state, 4 runs (2 atoms): from 38 s (2×2×2 k-mesh, 144 bands, 100 eV screening cutoff) to 2.1 min (2×2×2 k-mesh, 1,040 bands, 400 eV screening cutoff) on 16 vCPUs (AMD EPYC), summing to 5.6 min."]}}